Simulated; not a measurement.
{"formula": "Y5ScS6", "space_group": "C2/m", "property": "band gap", "method": {"name": "HSE06, without phonons or spin–orbit coupling", "program": "dft", "known_error": "In our tests HSE06 closed several narrow gaps, of up to 0.3 eV, and an optical one of 0.75 eV. A zero can also be false where the real crystal has a lower symmetry."}, "notes": ["The calculation keeps the crystal's symmetry, so it could miss a gap that needs orbitals or charges to order, or atoms to pair."], "structure": {"cell": {"a": 6.706, "b": 11.611, "c": 6.718, "beta": 109.49}, "sites": [["Y", "2a", 0, 0, 0], ["Y", "4g", 0, 0.3301, 0], ["Y", "4h", 0, 0.1667, 0.5], ["Sc", "2d", 0, 0.5, 0.5], ["S", "4i", 0.2575, 0, 0.7465], ["S", "8j", 0.2434, 0.3378, 0.7436]], "relaxed_in": "r²SCAN", "starting_structure": "a calculated one from the Alexandria database"}, "values": {"band_gap_eV": 0.0}, "ground_state": {"method": "r²SCAN", "program": "dft", "energy_above_hull_meV_per_atom": 14, "band_gap_eV": 0.0, "magnetic_order": "none"}, "run_times": {"this_property": ["HSE06 single point with band energies (12 atoms, 4×4×4 k-mesh, bands at 8 k-points): 29 s on 16 vCPUs (AMD EPYC)."]}}